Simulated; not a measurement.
{"formula": "Ag2OF", "space_group": "Imma", "property": "Bader charges", "method": {"name": "r²SCAN, with Bader's analysis of the density", "program": "our DFT code", "known_error": "In our tests on over 100 crystals, our DFT code's and VASP's mean charges of an element differed by 0.01 e in the median, and by about 0.3 e at most, in perchlorates, where our DFT code's match a calculation with all the electrons."}, "notes": ["Sites are numbered by element in the order of the structure's list, and are given only where an element's atoms differ by 0.05 e or more.", "A Bader charge is not an oxidation state: in a salt it's usually smaller, and in an alloy it also counts how the atoms share the space.", "Our own script averages the atoms' charges, and gives any maximum of the density on a bond between two like atoms of a non-metal or metalloid to those atoms.", "Electrons between the atoms, as in an electride, count as an atom's unless the density has a maximum there.", "The remaining notes are on the crystal's structure and ground state.", "Without a U, r²SCAN can turn an insulating oxide or halide with moments into a metal.", "r²SCAN can give a metal moments that are too large, or that the real one lacks, and can choose the wrong order."], "caution": "The crystal's structure or ground state is in some doubt; see the notes after the results.", "structure": {"cell": {"a": 4.319, "b": 4.793, "c": 10.802}, "sites": [["Ag", "4e", 0, 0.25, 0.1415], ["Ag", "4e", 0, 0.25, 0.6567], ["O", "4e", 0, 0.25, 0.3399], ["F", "4e", 0, 0.25, 0.9418]], "relaxed_in": "r²SCAN", "starting_structure": "a calculated one from the Alexandria database"}, "values": {"mean_charges_e": {"Ag": 0.83, "O": -0.92, "F": -0.73}, "charges_of_unlike_sites_e": {"Ag1": 1.0, "Ag2": 0.65}, "mean_basin_volumes_Å3": {"Ag": 16.2, "O": 11.8, "F": 11.6}}, "ground_state": {"method": "r²SCAN", "program": "our DFT code", "energy_above_hull_meV_per_atom": 73, "magnetic_order": "antiferromagnetic"}, "notes_on_the_results": {"notes": ["The remaining notes are on the crystal's structure and ground state.", "In its magnetic order, a distortion strains the crystal by up to 0.2% and shifts atoms by up to 0.01 Å, which is averaged out in the structure that is given."]}, "run_times": {"this_property": ["Our DFT code, r²SCAN single point with Bader charges (16 atoms, 432 k-points, spin-polarised): 77 s on 16 vCPUs (AMD EPYC)."]}}